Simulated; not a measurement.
{"formula": "Y2AgAl", "space_group": "Fm-3m", "property": "optical response and colour of a metal", "method": {"name": "r²SCAN", "program": "dft", "known_error": "In our tests on 21 metals, its reflectance near 633 nm missed the measured one by 4 percentage points in the median, but by 19 to 28 in copper, TiN and AuAl₂, and in an earlier test by 38 in VN."}, "notes": ["The spectrum is that of independent particles, without local fields or spin–orbit coupling. The free electrons' damping isn't calculated, but taken as 0.1 eV. The transitions between bands are smeared by 0.1 eV, and their lifetimes, which would smooth peaks and dips, are left out.", "A reflectance is a flat surface's at normal incidence, and the colour is that of its mirror reflection in daylight. They and ε are means over polarisations. The film is free-standing and has that mean ε, and the sunlight is AM1.5G. The sphere is far smaller than the wavelength, and a value for a range is a mean over photon energy. The dip is the lowest clear local minimum from 390 to 750 nm, and its place is only rough.", "r²SCAN puts the filled d bands of Ag too high, so any transitions from them begin too low, in a true metal by some tenths of an eV.", "The lowest plasmon is taken as the first energy at which ε₁ rises through zero with an ε₂ under 2, or under 5 if that zero is sharp. The strongest peak of energy loss can lie far higher."], "structure": {"cell": {"a": 7.281}, "sites": [["Y", "8c", 0.25, 0.25, 0.25], ["Ag", "4a", 0, 0, 0], ["Al", "4b", 0.5, 0.5, 0.5]], "relaxed_in": "r²SCAN", "starting_structure": "a calculated one from the Alexandria database"}, "values": {"unscreened_plasma_energy_of_free_electrons_eV": 3.05, "lowest_plasmon_eV": 5.03, "interband_onset_eV": null, "reflectance_percent": {"450 nm": 46, "550 nm": 46, "633 nm": 51, "650 nm": 52}, "permittivity_at_633_nm": {"ε1": -1.6, "ε2": 15}, "dip_in_reflectance": {"wavelength_nm": 400, "reflectance_percent": 40}, "interband_ε2": {"0.5 eV": 55, "0.75 eV": 34, "1 eV": 17, "1.25 eV": 23, "1.5 eV": 24, "2 eV": 14, "3 eV": 10, "5 eV": 3.7}, "plasmonic_quality_−ε1/ε2_at_633_nm": 0.11, "colour_CIELAB": {"L*": 74, "a*": 2, "b*": 2, "C*": 2}, "sunlight_absorbed_by_an_opaque_piece_percent": 48, "daylight_through_a_10_nm_film_percent": 32, "absorption_of_a_small_sphere_in_water_um2_per_um3": {"400 to 700 nm": 19, "700 to 1350 nm": 6.1}, "mean_interband_ε2_from_800_to_2500_nm": 29}, "ground_state": {"method": "r²SCAN", "program": "dft", "energy_above_hull_meV_per_atom": 13, "magnetic_order": "none"}, "notes_on_the_results": {"notes": ["The mean ε₁ first rises through zero at 0.39 eV, but with an ε₂ of 45 that is too damped to count as a plasmon. The lowest zero that is sharp, or has little loss, is the plasmon at 5.03 eV.", "Up to 8 eV, the mean ε₂ of the transitions between bands has local peaks of 58 at 0.6 eV, 25 at 1.4 eV, 13 at 3.5 eV and 6.6 at 6.5 eV. It is already over 1 at 0.3 eV, the lowest energy that is looked at, so no onset is given. A clear window, in which it stays under 1 just above the plasmon, is looked for only where the plasmon lies under 5 eV.", "Between 0.5 and 5 eV, a small sphere of it in water absorbs with its most prominent peak at 4.88 eV, where its cross-section for each volume is 107 μm² per μm³ and ε is −1.6 + 4.0i. The sphere's plasmon needs ε₁ near −3.5 and a small ε₂."]}, "run_times": {"this_property": ["r²SCAN single point with independent-particle optics (4 atoms, 9×9×9 k-mesh, 61 bands, k·p interpolation between the k-points): 23 s on 4 vCPUs (Intel Xeon)."]}}